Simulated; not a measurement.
{"formula": "LiVO2", "space_group": "C2/m", "property": "magnetocrystalline anisotropy and orbital moments", "method": {"name": "r²SCAN with spin–orbit coupling, in the projected form, by second variation", "program": "dft", "known_error": "Our tests hardly cover such a crystal, and so don't give its error. r²SCAN has no unique form for spins that can tilt. On 60 random magnets with small cells, in the DFT code but with older PAW data and coarser k-meshes, the spin–orbit part in its multicollinear form, which we trust less, differed from the projected form's by a median of 21%, and had the other sign for 6. In the projected form, second variation came within 10% of self-consistent runs for 56 of the 58 of those that had both."}, "notes": ["These values belong to the calculated collinear order, which may well not be the real one, and another order would have others.", "Spin–orbit coupling is added to the collinear state by second variation. In r²SCAN the spin moments within atomic spheres are V ±1.43 μB. This calculation leaves out the U, so its moments and gap differ from the ground state's. Without spin–orbit coupling, and on a rough k-mesh, the gap is about 0.6 eV.", "The remaining notes are on the crystal's structure and ground state.", "In our tests on oxides, the gap in r²SCAN with a U missed measured ones by 0.5 eV on average, and was about as often too wide as too narrow.", "r²SCAN+U can choose the wrong magnetic order, or give one to a crystal that really has none.", "With a U, an order of the d orbitals can distort a crystal far more than it really does."], "caution": "Some of these results are doubtful; see the notes after them.", "values": {"anisotropy_constant_MJ_per_m3": 0.28, "anisotropy_energy_meV_per_magnetic_atom": 0.063, "easy_axis": "b", "hard_axis": "[−0.24 0 1]", "direction_is_clear_of_the_known_error": null, "orbital_moments_μB": {"spins along b": {"V": -0.036}, "spins along [1 0 0.53]": {"V": -0.031}}}, "structure": {"cell": {"a": 5.087, "b": 2.905, "c": 5.153, "beta": 110.09}, "sites": [["Li", "2a", 0, 0, 0], ["V", "2d", 0, 0.5, 0.5], ["O", "4i", 0.2402, 0, 0.7315]], "relaxed_in": "r²SCAN+U (U = 1 eV on V)", "starting_structure": "a calculated one from the Materials Project"}, "ground_state": {"method": "r²SCAN+U", "program": "dft", "energy_above_hull_meV_per_atom": 0, "magnetic_order": "antiferromagnetic", "kind_of_order_is_decided_in_this_method": false}, "notes_on_the_results": {"notes": ["In the calculated order, spins are parallel out to 2.91 Å, and opposed in all of the V–V pairs at 2.93 Å. The real crystal's pattern can be another.", "These values may be far off, even in sign, since it is an insulator whose V has 2 of one spin's d orbitals, and none of the other's, over 80% full.", "The easiest direction comes out as b. Spins along [1 0 0.53] cost 0.063 meV per magnetic atom more, and along [−0.24 0 1], the hardest, 0.143. The barrier between the first two is K = 0.283 MJ/m³, to within about 0.001 from the k-points and their smearing. In our tests on insulators semilocal functionals have missed by as much as this K, so which direction is easiest is in some doubt.", "In meV per magnetic atom, the energy along [1 0 0.53] less that along b is made of +0.0367 from spin–orbit coupling in second variation and +0.0265 from the dipolar fields between the atoms (without a sample's shape). Half the change in each element's spin–orbit energy is Li +0.0000, V +0.0351, O +0.0015. That splits what two elements cause together equally between them, and would add up to the first part if second order were exact.", "Orbital moments are means over a site's atoms, projected on orthogonalised (Löwdin) atomic orbitals, in second variation, and positive where parallel to the atom's spin.", "The dipolar part is summed over the spin density of the run without spin–orbit coupling. It leaves out each atom's field on itself, taking an atom to be all the points that lie nearest to it. With touching spheres as the atoms, it would be +0.0257 meV per magnetic atom, in place of +0.0265.", "In its projected form, r²SCAN sees the spin density only along the direction that is being tested, so a tilt of the spins away from that direction has no exchange field.", "The finest k-mesh has 2,000 points, with a smearing of 0.05 eV. The directions are compared by their free energies at that smearing. The PAW data and the cutoff, of 594 eV, are the defaults of the DFT code.", "The anisotropy is for 0 K, and includes the dipolar energy. We haven't tested the orbital moments against measurements. The anisotropy belongs to the distorted crystal, and can be quite different in space group R-3m, with which the relaxation began.", "The remaining notes are on the crystal's structure and ground state.", "The crystal's relaxation began in space group R-3m with 4 atoms in the primitive cell, and didn't keep that symmetry.", "The magnetic order is undecided, since the states that were compared may fill their orbitals differently."]}, "run_times": {"this_property": ["r²SCAN single point, 2 runs (8 atoms, spin-polarised): 12 s (128 k-points) and 13 s (250 k-points) on 4 vCPUs (Intel Xeon).", "NumPy and SciPy, dipolar sum over the spin density: 4 s on 4 vCPUs (Intel Xeon).", "r²SCAN single point with force-theorem magnetic anisotropy, continued from the converged state (8 atoms, 250 k-points, 2,000-point k-mesh for the non-self-consistent bands, spin-polarised): 3.0 min on 4 vCPUs (Intel Xeon).", "Together these used 14 vCPU-minutes."]}}